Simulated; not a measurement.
{"defect": "a dangling bond on Si, backed by three Si (a centre of the Pb family)", "passivant": "H", "place": "0.9 Å into the Si from interface 2, Si(110) under SiO₂", "stack": "SiO₂ on Si(110)", "series": ["one dangling bond's passivants (at H125, a dangling bond on Si, backed by three Si (a centre of the Pb family)) in a stack of SiO₂ on Si(110), by the passivant", "H on the dangling bonds in a stack of SiO₂ on Si(110)", "H, at the dangling bond that H125 leaves in a stack of SiO₂ on Si(110), and in stacks of the same bonding, by the channel's share of Ge"], "model": "The clean cell has 231 atoms and is 10.9 × 11.5 Å in the plane. It repeats 19 Å of Si and 12 Å of amorphous SiO₂, with no vacuum. In the plane the Si has r²SCAN's lattice constant (a = 5.444 Å). The film is one small, fully bonded network of about 2.3 g/cm³, which stands in for the glass. The channel's atoms with one, two and three bonds to O number 10, 1 and 0 at interface 1, and 10, 0 and 0 at interface 2. The cell is one of 48 networks that were annealed by switching bonds under a model of springs, with six H atoms on chosen sorts of site. The learned potential PET-MAD relaxed the lowest, and r²SCAN chose among eight for a low energy, a clean gap, a small field in the channel and a usual density. The cell was aged until 47 anneals and pushes with PET-MAD proposed nothing that r²SCAN put 0.01 eV lower. r²SCAN then relaxed its atoms and its period. A real interface has many local structures, and this is only one.", "method": "Plane-wave PAW DFT in our DFT code, with waves that fade out about a cutoff of 510 eV and end at 561, the one k-point (¼, ¼, ¼) and 0.01 eV of Gaussian smearing. The meta-GGA r²SCAN and the screened hybrid HSE06 each relaxed all the atoms, at a fixed lattice. The learned potential PET-MAD, which knows no charge, relaxed 10 starts of the bare defect and 12 with the passivant, and proposed their forms. Rough neutral single points, and then the relaxed states' orbitals, suggested which charges could be stable with the Fermi level between about -1.6 and 2.7 eV on HSE06's scale below. No charge past ±4 was tried, nor past ±2 in a cell that differs from the clean one only by an O atom or an added H. r²SCAN relaxed the likeliest forms, and any that were built by rule, with the charge +1, 0 or −1 when bare and 0 with the passivant. In each charge that the passivated one held, it also relaxed any new form among the lowest two that another learned potential found from those forms and 32 or more distortions. HSE06 relaxed the lowest of them, and further starts. Each charge's lowest state was then solved again with a free spin and a search for lower electronic states. A charge counts only if it stays at the defect, and its periodic images are removed by this study's own solution of Komsa and Pasquarello's model for layered dielectrics. The single points are only of the charges that HSE06 holds. So small a cell can't show a shallow level. A layer's band edges are calculated apart, in the same functional on a k-mesh, and lined up by the potential at its inner atoms. They are the bulk material's, and lack a thin layer's confinement, though a monolayer's are those of the lone sheet. A crystal's have r²SCAN's shift from spin–orbit coupling, which nothing else has, and a glass's lie in the tails of its bands. No energy has vibrations or temperature.", "known_errors": "Against 10 measured activation energies of H₂'s reaction with dangling bonds and of the H's loss, with zero-point terms, HSE06 was 0.35 eV off on average (16% of their size). That missed our marks, but beat predicting no change between like cases. The others' mean misses were: HISS 0.36 eV (17%), r²SCAN 0.39 eV (18%). At the Si and Ge of a channel, its barriers counted from H₂ in the gas were on average 0.33 eV too low (21%), and its energies to free an H atom 0.48 eV too high (18%). Some of the measured barriers count from H₂ dissolved in the oxide, which could move that first error by 0.1 eV (6%) either way. Those are all in Si, SiGe, SiC or SiO₂, and no other material's, passivant's or step's energy was checked. r²SCAN's anharmonic X–H stretches were on average 2.6% from 12 measured ones, some of them on free surfaces. That failed our check, as it did no better between like cases than predicting no change. Against 10 measured levels of dangling bonds at Si and SiC under SiO₂, HSE06 was 0.58 eV off on average (28% of the gap). That failed our check, as it did no better between like cases than predicting no change. On Si its +1/0 levels were on average 0.31 eV too low (28%), and its 0/−1 levels 0.13 eV too high (12%). On SiC those of a C adatom over a second-layer C, which may not be the measured centre, were 2.01 eV too high (62%). Against 46 measured levels of main-group defects in bulk crystals, placed in the middle of such stacks' channels, HSE06 gave a value for 43, and was 0.13 eV off on average (7% of the gap). That missed our marks, but beat predicting no change between like cases. Against 24 measured levels of transition metals placed likewise, HSE06 was 0.18 eV off on average (13% of the gap). That passed our check. Against 9 measured levels in insulators, which are less surely assigned, HSE06 gave a value for 7, and was 0.54 eV off on average (8% of the insulator's calculated gap), mostly too low. That missed our marks, but beat predicting no change between like cases. Against 36 measured valence offsets at insulators, HSE06 was 0.73 eV off on average (36% of their size), mostly too low. That missed our marks, but beat predicting no change between like cases. HSE06's isotropic hyperfine couplings were a median of 22% from 9 measured ones. That missed our marks, but beat predicting no change between like cases. This stack's HSE06 barrier for holes from Si into amorphous SiO₂, as a mean over its interfaces, is 0.91 eV (20%) under the median of 4 laboratories' measurements. This stack's HSE06 barrier for electrons from the valence edge of Si into amorphous SiO₂, as a mean over its interfaces, is 0.33 eV (8%) under the median of 2 laboratories' measurements. A 4×4 k-mesh moved r²SCAN's formation energies of seven defects by up to 0.03 eV (about 1%) in a stack on Si that is 12 Å wide, and a Si vacancy's by 0.18 eV (about 5%) in one of 11 Å. The search for forms had one round unless the method says two, and it can miss a lower one, above all in a glass. After one round, a harder search put some charge over 0.1 eV lower in r²SCAN in 18 of 70 random defects, by 0.55 eV on average (19% of those formation energies) and up to 1.3. After two, a third round did so in 8 of 50 others, by 0.47 eV on average (23% of those formation energies) and up to 1.0. A state with fewer than two unpaired electrons had our DFT code's light search for lower electronic states, and its standard one lowered none of 180 such states. In 139 defects, VASP's r²SCAN levels on the same structures differed by 0.02 eV on average (0.8% of the first layer's HSE06 gap). In 73 cases drawn at random, a wider search from another seed found a passivated form over 0.1 eV lower in r²SCAN for 21, by up to 3.44 eV (74% of its binding energy). In 69 cases, VASP's r²SCAN binding energy on the same structures differed by 0.03 eV on average (0.5%).", "notes": ["The passivated site is the clean stack's own, which was built round this H.", "In each charge the search preferred forms in which the passivant stays as a cap on that atom. One with other bonds can be lower.", "The lone interstitial: In HSE06's charge +1 it brings the new bonds Si64–H232 and Si80–H232. In HSE06's charge −1 it brings the new bond Si80–H232.", "Bare: At a level outside the gap of Si, one of the two charges would in time give its carrier to those bands. It stays at the defect here, since this thin cell's gap is wider or its own atoms hold it.", "With the passivant: No other charge was run, as no form had an orbital at the defect that could take one in that range. This cell can't show a shallow level."], "conventions": "Edges, levels and orbitals count from each functional's own valence edge of Si, where that layer comes nearest to the bare defect, though a lone interstitial inside that layer counts from the edge at its own place. A built-in field makes that edge vary with depth, which moves any energy that changes the charge. A binding energy is what it takes to remove the passivant, and a reaction energy is negative where passivation gives energy off. An energy at an edge or at mid-gap has the Fermi level there in Si, and each defect in its lowest held charge. Atoms keep their numbers in the clean stack, added ones follow those, and z runs across the layers. Each near atom is at its periodic image nearest the defect, so a bond may cross the cell's edge. An IAO charge is an atom's charge in our DFT code's intrinsic atomic orbitals.", "band_edges_eV": {"HSE06": {"Si": {"valence": 0.0, "conduction": 1.13}, "amorphous SiO₂": {"valence": -3.6, "conduction": 3.87}}, "HISS": {"Si": {"valence": 0.0, "conduction": 1.41}, "amorphous SiO₂": {"valence": -4.09, "conduction": 4.45}}, "TASK": {"Si": {"valence": 0.0, "conduction": 1.0}, "amorphous SiO₂": {"valence": -3.38, "conduction": 5.12}}, "r²SCAN": {"Si": {"valence": 0.0, "conduction": 0.76}, "amorphous SiO₂": {"valence": -3.02, "conduction": 3.34}}, "G₀W₀ from HSE06, in the bulk crystal, on HSE06's scale, with no like correction to the defect's levels": {"known_error": "G₀W₀'s edges aren't shown to be better than the hybrids'. It has no vertex terms or vibrations, its gap of Si is 1.41 eV, or 26% over the 1.12 measured at room temperature, and a start from r²SCAN made seven crystals' gaps 6 to 15% narrower.", "Si": {"valence": -0.55, "conduction": 0.86}}}, "binding_energy_eV": {"against a free H atom": {"with both in charge 0": {"HSE06": 3.3, "HISS": 3.37, "r²SCAN": 3.33}, "at the valence edge": {"HSE06": 3.14, "HISS": 3.13, "r²SCAN": 3.33}, "at mid-gap": {"HSE06": 3.3, "HISS": 3.37, "r²SCAN": 3.33}, "at the conduction edge": {"HSE06": 3.3, "HISS": 3.37, "r²SCAN": 3.33}}, "against interstitial H, as found at one place 7.7 Å into the Si": {"at the valence edge, where HSE06 gives that the charge +1": {"HSE06": 1.75, "r²SCAN": 2.05}, "at mid-gap, where HSE06 gives that the charge +1": {"HSE06": 2.47, "r²SCAN": 2.43}, "at the conduction edge, where HSE06 gives that the charge −1": {"HSE06": 2.36, "r²SCAN": 2.43}}}, "reaction_energy_at_mid-gap_eV": {"exchanging atoms with H₂ molecules": {"HSE06": -1.03, "HISS": -1.11, "r²SCAN": -0.99}}, "effect on the gap of Si": {"bare, it has a deep level in the gap; with the passivant, it is neutral across the gap": ["HSE06", "HISS"], "bare, it is neutral across the gap; with the passivant, it is neutral across the gap": ["r²SCAN"]}, "lowest_held_charges_as_the_Fermi_level_rises_through_that_gap": {"bare": {"HSE06": ["+1", "0"], "HISS": ["+1", "0"], "TASK": ["0", "−1"], "r²SCAN": ["0"]}, "passivated": {"HSE06": ["0"], "HISS": ["0"], "r²SCAN": ["0"]}}, "charge_transition_levels_eV": {"bare": {"+1/0": {"HSE06": 0.16, "HISS": 0.24, "TASK": -0.1, "r²SCAN": -0.07}, "0/−1": {"HSE06": 1.13, "HISS": 1.46, "TASK": 0.97, "r²SCAN": 0.88}}, "passivated": "No deep level was found."}, "agreement_of_the_functionals": {"spread_of_the_binding_energy_at_mid-gap": "0.07 eV, or 2% of HSE06's binding energy", "all_give_the_reaction_with_the_elements_one_sign": true, "all_give_one_effect_on_the_gap": false}, "bare_at_mid-gap_in_HSE06": [{"charge": "0", "net_spin_moment_mu_B": 1, "atoms": [{"atom": "Si2", "bonds_angstrom": {"Si24": 2.294, "Si5": 2.327, "Si10": 2.329}, "bond_angles_degrees": [113.5, 113.9, 115.8], "iao_charge": -0.12, "iao_charge_in_the_clean_stack": -0.02}], "largest_move_of_a_host_atom_angstrom": {"within 5 Å": 0.09, "beyond": 0.03}, "hirshfeld_spins": {"Si2": 0.54}, "hyperfine_couplings_MHz": [{"atom": "Si2", "isotope": "Si-29", "isotropic": -220.5, "principal_values": [-360.6, -151.1, -149.6]}, {"atom": "Si34", "isotope": "Si-29", "isotropic": -39.4, "principal_values": [-48.9, -35.2, -34.2]}, {"atom": "Si21", "isotope": "Si-29", "isotropic": -35.8, "principal_values": [-43.2, -32.9, -31.4]}, {"atom": "Si24", "isotope": "Si-29", "isotropic": 15.1, "principal_values": [13.6, 14.6, 17.1]}], "localised_orbitals": [{"eV": -0.01, "spin": "up", "filling": 1.0, "share_on_the_near_atoms": 0.66, "largest_shares": {"Si2": 0.34}}, {"eV": 1.4, "spin": "down", "filling": 0.0, "share_on_the_near_atoms": 0.64, "largest_shares": {"Si2": 0.33}}], "included_correction_for_periodic_images_eV": 0.0}], "passivated_in_HSE06": [{"charge": "0", "net_spin_moment_mu_B": 0, "atoms": [{"atom": "Si2", "bonds_angstrom": {"H125": 1.484, "Si24": 2.312, "Si10": 2.344, "Si5": 2.347}, "bond_angles_degrees": [104.8, 106.1, 107.9, 111.5, 112.5, 113.4], "iao_charge": -0.02, "iao_charge_in_the_clean_stack": -0.02}, {"atom": "H125", "bonds_angstrom": {"Si2": 1.484}, "iao_charge": -0.06, "iao_charge_in_the_clean_stack": -0.06}], "distances_across_the_defect_angstrom": {"Si2–H125": 1.48}, "largest_move_of_a_host_atom_angstrom": {"within 5 Å": 0.0, "beyond": 0.0}, "included_correction_for_periodic_images_eV": 0.0, "near_atoms_angstrom": {"Si2": [0.48, -0.03, 0.56], "H125": [-0.48, 0.03, -0.56], "Si24": [-0.79, -0.04, 2.49], "Si10": [1.77, 1.92, 0.35], "Si5": [1.74, -2.0, 0.34], "O173": [-2.07, -1.97, -0.64], "O185": [1.31, -0.05, -2.63], "O174": [-2.32, 2.0, -0.93], "O198": [2.22, 1.98, -1.26], "O217": [-0.17, 2.14, -2.49], "O218": [-0.13, -2.15, -2.48], "Si153": [1.34, 1.55, -2.57], "O231": [2.24, -2.07, -1.24], "Si145": [1.39, -1.64, -2.57], "Si135": [-1.26, -2.94, -1.65], "Si144": [-1.31, 2.99, -1.73], "Si18": [-2.12, 1.88, 2.4], "Si7": [-3.32, 1.88, 0.38], "Si3": [-3.28, -1.96, 0.48]}}], "hydrogen's_vibrations_in_r²SCAN": {"charge": "0", "stretches_with_only_that_bond's_atoms_moving_per_cm": [{"bond": "Si2–H125", "length_angstrom": 1.485, "with_H": {"harmonic": 2217, "anharmonic_fundamental": 2152}, "with_D": {"harmonic": 1595, "anharmonic_fundamental": 1561}}], "harmonic_modes_of_its_H_with_all_other_atoms_held_per_cm": [655, 684, 2182], "their_zero_point_energy_eV": {"H": 0.218, "D": 0.154}}, "higher_forms_with_the_passivant": {"charge 0": {"r²SCAN": [{"eV_higher": 0.87, "net_spin_moment_mu_B": 0}]}}, "run_times": ["r²SCAN relaxation in our DFT code, 33 runs (230 to 232 atoms): 48 to 699 s each on 16 vCPUs (AMD EPYC, AMD EPYC 9755, AMD EPYC 9R45, Intel Xeon, Intel Xeon 6975P-C).", "search of the defect's forms with the learned potential PET-MAD, 4 runs (230 to 232 atoms): 185 to 469 s each on 16 vCPUs (AMD EPYC, Intel Xeon).", "r²SCAN single point with a search for lower states in our DFT code, 8 runs (230 to 232 atoms): 91 to 325 s each on 16 vCPUs (AMD EPYC, Intel Xeon, Intel Xeon 6975P-C).", "r²SCAN rough single points on the proposed forms in our DFT code, 7 runs (230 to 232 atoms): 34 to 199 s each on 16 vCPUs (AMD EPYC, Intel Xeon).", "HSE06 relaxation in our DFT code, 5 runs (230 to 231 atoms): 171 to 370 s each on 16 vCPUs (AMD EPYC, Intel Xeon).", "HSE06 single point with a search for lower states in our DFT code, 4 runs (231 to 232 atoms): 29 to 36 s each on one H100.", "HSE06 single point with a search for lower states in our DFT code, 3 runs (230 atoms): 28 to 33 s each on one H200.", "HISS single point with a search for lower states in our DFT code, 3 runs (230 atoms): 44 to 73 s each on one H200.", "HISS single point with a search for lower states in our DFT code (231 atoms): 59 s on one H100.", "TASK single point with a search for lower states in our DFT code, 4 runs (230 to 231 atoms): 85 to 153 s each on 16 vCPUs (AMD EPYC).", "relaxations with a learned potential, and not DFT, 7 runs (231 to 232 atoms): 4 to 13 s each on one shared H100.", "HSE06 single point with a search for lower states in our DFT code (231 atoms): 1,124 s on 32 vCPUs (AMD EPYC 9755).", "HISS single point with a search for lower states in our DFT code (231 atoms): 712 s on 32 vCPUs (AMD EPYC).", "r²SCAN displacements of hydrogen in our DFT code (231 atoms): 322 s on 16 vCPUs (AMD EPYC).", "r²SCAN relaxation in our DFT code, 4 runs (232 atoms): 10 to 13 s each on one H100.", "HSE06 relaxation in our DFT code, 4 runs (232 atoms): 14 to 21 s each on one H100."]}